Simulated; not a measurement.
{"formula": "La4As3Se", "space_group": "I4/mmm", "property": "optical response and colour of a metal", "method": {"name": "r²SCAN+rVV10", "program": "dft", "known_error": "In our tests on 21 metals, its reflectance near 633 nm missed the measured one by 4 percentage points in the median, but by 19 to 28 in copper, TiN and AuAl₂, and in an earlier test by 38 in VN."}, "notes": ["The spectrum is that of independent particles, without local fields or spin–orbit coupling. The free electrons' damping isn't calculated, but taken as 0.1 eV. The transitions between bands are smeared by 0.1 eV, and their lifetimes, which would smooth peaks and dips, are left out.", "A reflectance is a flat surface's at normal incidence, and the colour is that of its mirror reflection in daylight. They and ε are means over polarisations. The film is free-standing and has that mean ε, and the sunlight is AM1.5G. The sphere is far smaller than the wavelength, and a value for a range is a mean over photon energy.", "r²SCAN+rVV10 misplaces the f levels of La, so the transitions from or to them are unreliable.", "The lowest plasmon is taken as the first energy at which ε₁ rises through zero with an ε₂ under 2, or under 5 if that zero is sharp. The strongest peak of energy loss can lie far higher."], "structure": {"cell": {"a": 6.149, "c": 12.294}, "sites": [["La", "4c", 0, 0.5, 0], ["La", "4e", 0, 0, 0.2465], ["As", "2a", 0, 0, 0], ["As", "4d", 0, 0.5, 0.25], ["Se", "2b", 0, 0, 0.5]], "relaxed_in": "r²SCAN+rVV10", "starting_structure": "a calculated one from the Alexandria database"}, "values": {"unscreened_plasma_energy_of_free_electrons_eV": 3.23, "least_unscreened_plasma_energy_over_polarisations_eV": 3.11, "polarisation_of_plasmon_and_onset": "none, as they are those of the mean ε", "lowest_plasmon_eV": 1.04, "interband_onset_eV": null, "width_of_clear_window_above_plasmon_eV": 0.39, "reflectance_percent": {"450 nm": 30, "550 nm": 31, "633 nm": 31, "650 nm": 31}, "permittivity_at_633_nm": {"ε1": 9.4, "ε2": 6.2}, "interband_ε2": {"0.5 eV": 2.2, "0.75 eV": 0.59, "1 eV": 0.27, "1.25 eV": 0.34, "1.5 eV": 1.5, "2 eV": 6.4, "3 eV": 7.1, "5 eV": 7.5}, "colour_CIELAB": {"L*": 62, "a*": 0, "b*": 1, "C*": 1}, "sunlight_absorbed_by_an_opaque_piece_percent": 66, "daylight_through_a_10_nm_film_percent": 49, "width_of_hyperbolic_range_eV": 0.0, "absorption_of_a_small_sphere_in_water_um2_per_um3": {"400 to 700 nm": 9.8, "700 to 1350 nm": 6.5}, "mean_interband_ε2_from_800_to_2500_nm": 0.71}, "ground_state": {"method": "r²SCAN+rVV10", "program": "dft", "energy_above_hull_meV_per_atom": 1, "magnetic_order": "none"}, "notes_on_the_results": {"notes": ["The free electrons' plasma energy is 3.23 eV (3.3 across c and 3.1 along c). With the transitions between bands, the lowest plasmon lies at 1.04 eV, where the mean ε₁ rises through zero and ε₂, with the free electrons' part, is 1.2. By axis, the lowest plasmons are: 1.03 eV across c and 1.05 eV along c.", "Up to 8 eV, the mean ε₂ of the transitions between bands has local peaks of 10 at 4.1 eV and 10 at 6.2 eV. It is already over 1 at 0.3 eV, the lowest energy that is looked at, so no onset is given. But it falls under 1 higher up. Counting only energies below 5 eV, it stays there longest from 0.64 eV, and that stretch ends at 1.43 eV. It stays under 1 from the plasmon up to 1.43 eV, which is a clear window of 0.39 eV.", "Between 0.5 and 5 eV, a small sphere of it in water absorbs with its most prominent peak at 0.91 eV, where its cross-section for each volume is 57 μm² per μm³ and ε is −3.3 + 1.7i for the polarisation that absorbs most. The sphere's plasmon needs ε₁ near −3.5 and a small ε₂."]}, "run_times": {"this_property": ["r²SCAN+rVV10 single point with independent-particle optics (8 atoms, 245 k-points, 112 empty bands): 31 min on 4 vCPUs (AMD EPYC)."]}}